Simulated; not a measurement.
{"formula": "VFe14Ga", "space_group": "Cmmm", "property": "relaxed structure and formation energy", "method": {"name": "r²SCAN", "program": "dft", "known_error": "On magnetic metals in our tests, it missed measured formation enthalpies by 0.08 eV per atom and volumes by 2% on average. Its competing phases and elements may have used any of our builds. Put on one zero, their energies agreed within 0.13 meV per atom in nine of ten, but about one magnetic run in fifty ended in another state."}, "notes": ["A learned potential took the relaxation's first steps, and DFT finished it. No distortion of lower symmetry was looked for, except any that an order of spins or orbitals brings, so the crystal may be unstable against one.", "The hull is built from a list of measured and predicted phases of these elements, in the same method. Most of those were relaxed by a learned potential and then loosely by DFT, which in a few left the potential's cell as it was.", "In our tests the cohesive energies of 22 transition metals missed by 0.4 eV per atom on average, and a compound carries its elements' errors in proportion.", "The states at the Fermi level are averaged over about 0.1 eV.", "A label such as Fe1 counts that element's sites, in the structure's order.", "The formation energy is relative to bcc V, ferromagnetic bcc Fe and α-Ga.", "Our list of phases has no other structure of this formula, so none was compared.", "r²SCAN puts the magnetic metals Cr, Fe and Co too low in energy beside many of their compounds, so one that has been made can seem unstable, most of all where that element is among its competing phases. In our tests, the formation energies of CoSb, Co₂P, Zr₂Co, HfCo₂, FeGe, FeSi and Cr₃Si lay about 0.1 to 0.2 eV per atom above measured ones, but those of Pt's alloys with Cr or Fe (CrPt₃, FePt, FePt₃ and Fe₃Pt) lay about as far below.", "r²SCAN can give a metal moments that are too large, or that the real one lacks, and can choose the wrong order."], "values": {"formation_energy_eV_per_atom": -0.062, "energy_above_hull_meV_per_atom": 11, "cohesive_energy_eV_per_atom": 4.61, "band_gap_eV": 0.0, "states_at_fermi_level_per_eV_per_atom": 0.47, "unenhanced_sommerfeld_coefficient_mJ_per_K2_per_mol_of_atoms": 1.11, "density_g_per_cm3": 7.86, "volume_Å3_per_atom": 11.92, "magnetic_order": "ferrimagnetic", "kind_of_order_is_decided_in_this_method": true, "net_moment_μB_per_formula_unit": 33.91, "dimensions_of_bonding": 3, "is_polar": false, "nearest_neighbours_Å": {"Fe–Fe": 2.45, "Fe–Ga": 2.49, "V–Fe": 2.49}, "neighbours": {"V": "12 Fe (4 at 2.49, 4 at 2.51 and 4 at 2.87 Å) and 2 Ga at 2.91 Å", "Fe1, Fe2 and Fe4": "14 Fe (8 at 2.45 to 2.49 and 6 at 2.84 to 2.91 Å)", "Fe3": "10 Fe (4 at 2.49, 4 at 2.89 and 2 at 2.91 Å), 2 V at 2.49 Å and 2 Ga at 2.49 Å", "Fe5": "12 Fe (8 at 2.49 to 2.50 and 4 at 2.85 to 2.91 Å), 1 Ga at 2.85 Å and 1 V at 2.87 Å", "Fe6": "12 Fe (6 at 2.45 to 2.50 and 6 at 2.84 to 2.95 Å), 1 V at 2.51 Å and 1 Ga at 2.53 Å", "Ga": "12 Fe (4 at 2.49, 4 at 2.53 and 4 at 2.85 Å) and 2 V at 2.91 Å"}, "lowest_mixture_of_other_formulas": [{"formula": "VFe7", "space_group": "I4/mmm", "share_of_atoms": 0.5, "formation_energy_eV_per_atom": -0.08, "structure_is_from": "our own calculations"}, {"formula": "Fe5Ga", "space_group": "C2/m", "share_of_atoms": 0.375, "formation_energy_eV_per_atom": -0.09, "structure_is_by_analogy": true}, {"formula": "Fe", "share_of_atoms": 0.125}], "energy_above_that_mixture_meV_per_atom": 11}, "structure": {"cell": {"a": 5.825, "b": 8.094, "c": 8.091}, "sites": [["V", "2a", 0, 0, 0], ["Fe", "2c", 0.5, 0, 0.5], ["Fe", "2d", 0, 0, 0.5], ["Fe", "4e", 0.25, 0.25, 0], ["Fe", "4f", 0.25, 0.25, 0.5], ["Fe", "8n", 0, 0.2524, 0.2501], ["Fe", "8o", 0.2464, 0, 0.2543], ["Ga", "2b", 0.5, 0, 0]], "relaxed_in": "r²SCAN", "before_relaxation": {"source": "a calculated one from the Alexandria database", "space_group": "Cmmm", "cell": {"a": 5.75, "b": 8.066, "c": 8.065}, "sites": [["V", "2a", 0, 0, 0], ["Fe", "2c", 0.5, 0, 0.5], ["Fe", "2d", 0, 0, 0.5], ["Fe", "4e", 0.25, 0.25, 0], ["Fe", "4f", 0.25, 0.25, 0.5], ["Fe", "8n", 0, 0.2521, 0.2501], ["Fe", "8o", 0.2467, 0, 0.2536], ["Ga", "2b", 0.5, 0, 0]]}}, "notes_on_the_results": {"notes": ["The relaxed crystal is itself among the listed phases, one from Alexandria."]}, "run_times": {"relaxation_and_ground_state": ["The learned potential PET-OMat, first guess at the structure, which DFT may not use (16 atoms): 9 s on 4 vCPUs (AMD EPYC).", "r²SCAN single point (16 atoms, 48 k-points, spin-polarised): 71 s on 4 vCPUs (AMD EPYC).", "r²SCAN single point, 3 runs (16 atoms, 256 k-points, spin-polarised, light settings): 43 to 76 s each on 16 vCPUs (AMD EPYC), summing to 2.8 min.", "r²SCAN relaxation, 4 runs (16 atoms, spin-polarised): from 31 s (240 k-points, 7 steps) to 99 s (240 k-points, 14 steps) on 16 vCPUs (AMD EPYC), summing to 4.9 min.", "r²SCAN single point (16 atoms, 256 k-points, light settings): 19 s on 4 vCPUs (AMD EPYC).", "r²SCAN single point, 85 runs (spin-polarised): from 9 s to 63 s (both of those: 16 atoms, 256 k-points, light settings) on 16 vCPUs, summing to 41 min.", "r²SCAN single point with band energies (16 atoms, 1,152 k-points, bands at 193 k-points, spin-polarised): 1.7 min on 16 vCPUs (AMD EPYC).", "Together these used 13 vCPU-hours."]}}